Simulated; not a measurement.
{"formula": "Fe3Co3Ga2", "space_group": "Pmmm", "property": "electric field gradients and quadrupole couplings", "method": {"name": "r²SCAN", "program": "dft", "known_error": "In our tests on 74 crystals, none a known magnet or with a U, 83 quadrupole couplings lay typically 10% from the measured ones, but small ones can be far off, and in four salts with nearly degenerate d orbitals Fe's Mössbauer splittings were mostly 1.6 to 3 times too large."}, "notes": ["The gradients are for atoms at rest. Vzz is the tensor's principal value of largest size. A coupling is the size of eQVzz/h, for the isotope's tabulated quadrupole moment Q (Stone, IAEA, INDC(NDS)-0833, 2021). A site's number counts its element's sites in the structure's order.", "The gradients are those of the magnetic state, whose order, uneven filling of the orbitals or slight distortion can give a site a gradient or an asymmetry that the structure's symmetry forbids. Where it makes a site's atoms differ, the largest is given. An NQR line leaves out the hyperfine field of that order, which would split it.", "The remaining notes are on the crystal's structure and ground state.", "r²SCAN puts the magnetic metals Cr, Fe and Co too low in energy beside many of their compounds, so one that has been made can seem unstable, most of all where that element is among its competing phases.", "r²SCAN can give a metal moments that are too large, or that the real one lacks, and can choose the wrong order."], "values": {"sites": {"Fe1": {"Vzz_1e21_V_per_m2": -6.45, "asymmetry": 0.6}, "Fe2": {"Vzz_1e21_V_per_m2": -3.37, "asymmetry": 0.8}, "Co1": {"Vzz_1e21_V_per_m2": 2.73, "asymmetry": 0.37, "isotope": "59Co", "quadrupole_coupling_size_MHz": 27.8, "highest_NQR_line_MHz": 5.87}, "Co2": {"Vzz_1e21_V_per_m2": 2.57, "asymmetry": 0.24, "isotope": "59Co", "quadrupole_coupling_size_MHz": 26.1, "highest_NQR_line_MHz": 5.57}, "Co3": {"Vzz_1e21_V_per_m2": 3.52, "asymmetry": 0.48, "isotope": "59Co", "quadrupole_coupling_size_MHz": 35.7, "highest_NQR_line_MHz": 7.48}, "Ga": {"Vzz_1e21_V_per_m2": 2.85, "asymmetry": 0.1, "Vzz_axis": "along c", "isotope": "69Ga", "quadrupole_coupling_size_MHz": 11.8, "highest_NQR_line_MHz": 5.89}}}, "structure": {"cell": {"a": 3.953, "b": 3.998, "c": 5.942}, "sites": [["Fe", "1a", 0, 0, 0], ["Fe", "2s", 0.5, 0, 0.2529], ["Co", "1c", 0, 0, 0.5], ["Co", "1f", 0.5, 0.5, 0], ["Co", "1h", 0.5, 0.5, 0.5], ["Ga", "2r", 0, 0.5, 0.2575]], "relaxed_in": "r²SCAN", "starting_structure": "a calculated one from the Alexandria database"}, "ground_state": {"method": "r²SCAN", "program": "dft", "energy_above_hull_meV_per_atom": 61, "magnetic_order": "ferromagnetic"}, "notes_on_the_results": {"notes": ["By Löwdin's projections, Ga's p orbital along the axis of Vzz holds 0.81 electrons, and the two across it 0.99 each on average. These counts move charge from anions to cations, so they compare only between sites with like neighbours, and to about 0.03 electron. In our tests an imbalance of under 0.2 electron followed the gradient poorly.", "At Fe1, Fe2, Co1, Co2 and Co3, a coarser mesh of k-points may change the gradient by up to a quarter, or by 0.04 × 10²¹ V/m² where it is small."]}, "run_times": {"this_property": ["r²SCAN single point with electric field gradients, 2 runs (8 atoms, spin-polarised): 54 s (1,920 k-points) and 2.0 min (4,200 k-points) on 16 vCPUs (AMD EPYC).", "r²SCAN single point (8 atoms, 972 k-points, spin-polarised): 37 s on 16 vCPUs (AMD EPYC).", "Together these used 56 vCPU-minutes."]}}